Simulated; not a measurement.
{"formula": "Ta2CN", "space_group": "P4/mmm", "property": "core-level binding energy in X-ray photoemission", "of": {"line": "C 1s"}, "method": {"name": "HSE06 without the valence electrons' spin–orbit coupling, with a core electron lifted to the Fermi level on one atom in a supercell of 32 atoms, and the valence electrons relaxed (ΔSCF)", "program": "dft", "known_error": "In our tests without moments, this calculation in HSE06 missed 25 measured lines of B to Ti by 0.45 eV on average, mostly on the low side."}, "notes": ["The energies are the calculation's own, with no measured line to set their scale. In the supercell, the DFT code's search for a lower state of the electrons was off. Satellites, vibrations and surfaces are left out."], "values": {"binding_energy_from_the_fermi_level_eV": 282.97, "counted_from": "the Fermi level"}, "structure": {"cell": {"a": 3.129, "c": 4.434}, "sites": [["Ta", "1a", 0, 0, 0], ["Ta", "1d", 0.5, 0.5, 0.5], ["C", "1b", 0, 0, 0.5], ["N", "1c", 0.5, 0.5, 0]], "relaxed_in": "r²SCAN", "starting_structure": "an ordered model of a disordered alloy, made by putting other elements into a structure from the Materials Project or the Crystallography Open Database and relaxing it with the learned potential PET-OMat"}, "ground_state": {"method": "r²SCAN", "program": "dft", "energy_above_hull_meV_per_atom": 178, "magnetic_order": "none"}, "notes_on_the_results": {"notes": ["The same calculation in plain r²SCAN gives 283.20 eV. Part of that difference is the core's own, and alike in all of the element's crystals.", "The energies include +0.12 eV, by which a finer search of the k-points moves their zero in the ground state's own functional.", "The remaining notes are on the crystal's structure and ground state.", "Another structure of this formula, one from the Materials Project in space group I4_1/amd, lies 20 meV per atom below the crystal."]}, "run_times": {"this_property": ["HSE06 single point (4 atoms, 512 k-points): 31 s on 16 vCPUs (AMD EPYC).", "HSE06 ΔSCF core-level binding energy from a ground state and a spin-polarised core-hole run (32 atoms, 4×4×4 k-mesh): 8.9 min on 16 vCPUs (AMD EPYC).", "r²SCAN single point (4 atoms, 512 k-points): 4 s on 4 vCPUs (AMD EPYC).", "r²SCAN ΔSCF core-level binding energy from a ground state and a spin-polarised core-hole run (32 atoms, 4×4×4 k-mesh): 28 s on 16 vCPUs (AMD EPYC).", "Together these used 2.6 vCPU-hours."]}}